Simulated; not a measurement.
{"material": "Re(0001) on Ga₂O₃(010) (β-gallia structure)", "family": "metal films on oxides and halides", "design": {"metal": "Re(0001)", "substrate": "Ga2O3(010)"}, "interface": "Re(0001) on Ga₂O₃(010) (β-gallia structure)", "metal_structure": "hcp", "model": "A clean film on a clean face, at 0 K. It is strained to a common cell with at least six of its atoms to a layer, and never to a smaller one or a multiple of that, even where the two lattices match, so it usually meets the face at many different sites. The work of adhesion is the work to part them, or twice the metal's surface energy if that is less. The contact angle follows from it by the Young–Dupré equation.", "method": "r²SCAN+rVV10 with PAW at 450 eV, in the DFT code. The learned potential PET-MAD searched for the face's reconstruction and the film's placing, and DFT relaxed the lowest that it found, with the ceramic's lower half held and the film's outer layers rigid. There is no dipole correction. Each material's crystal and surface energy, and an insulator's band edges, were calculated once beforehand, and aren't among this design's timed runs.", "check_against_measurements": {"summary": "The work of adhesion was compared with published wetting, mostly read at second hand (Harding 1970, Ogino 1973, Li 1992, Gladkikh 2015, and others). Nearly all is of liquid drops, whose works were divided by 0.78, the median ratio of the liquids' measured tensions to the calculated surface energies. On 46 pairs, changes were 0.73 J/m² off, against 0.84 for predicting none, but changes of substrate alone were no better than predicting none, and Fe, Co and Ni on silica came out about 1 J/m² too low. So the least change is supported only for a change of metal. A single contact angle, fitted to all pairs, does better, at 0.60. Pairs that reacted in the laboratory were left out, though some are allowed here, such as Ti on MgO. The angle was not scored, and the height and the barrier are unchecked. Three pairs that were found later, on Y₂O₃ and BaTiO₃, were missed by 0.4 to 0.6 J/m², and leave those figures nearly as they are. Only 16 of the listed crystals were compared, so the rest are unchecked, as are films of Sb, Bi and compounds.", "properties": {"work of adhesion": {"bar": "missed, with an error in a change of 0.73 J/m² where at most 0.45 was allowed, and 73% of signs right where 80% were needed", "least_change_taken_as_resolved": "0.8 J/m²"}}, "failed": {"a work of adhesion's change between two substrates": "an error in a change of 0.68 J/m², against a bar of 0.45 and 0.60 for predicting no change"}}, "work_of_adhesion_J_per_m2": 2.4, "work_to_part_J_per_m2": 2.4, "work_to_part_before_sides_relax_J_per_m2": 4.15, "work_to_part_by_PET_MAD_J_per_m2": 2.34, "given_back_as_sides_relax_J_per_m2": {"film": 0.25, "ceramic": 1.51}, "contact_angle_degrees": 105, "metal_surface_energy_J_per_m2": 3.21, "ceramic_surface_energy_mean_of_both_faces_J_per_m2": 2.01, "first_layer_above_highest_ceramic_atom_angstrom": 1.45, "first_layer_to_nearest_ceramic_atom": {"Re–Ga": {"least_angstrom": 2.47, "mean_angstrom": 2.78, "film_atoms": 20, "film_atoms_near_the_least": 14, "near_means_within_angstrom": 0.35}, "Re–O": {"least_angstrom": 2.06, "mean_angstrom": 2.43, "film_atoms": 20, "film_atoms_near_the_least": 15, "near_means_within_angstrom": 0.35}}, "in_the_top_angstrom_of_a_cell_of_the_bare_face": "6 O and 4 Ga", "area_angstrom2": 137.4, "film_principal_strains": [0.0526, -0.0051], "angle_as_laid_between_film_shortest_in_plane_bond_and_face_shortest_repeat_degrees": 0.0, "k_mesh": [4, 1, 1], "electron_barrier_with_HSE06_edges_eV": 1.12, "ceramic_HSE06_gap_on_its_mesh_eV": 4.26, "barrier_range_over_the_middle_atoms_eV": 0.82, "barrier_definition": "The bulk's HSE06 conduction edge, lined up on the electrostatic potential at the slab's middle atoms, less the slab's r²SCAN+rVV10 Fermi level. The range is the span of those atoms' line-ups. That span is between single sites of a thin, relaxed slab, and isn't the mean's error. In 173 test designs the innermost atoms alone moved the mean by at most about 0.25 eV.", "bulk_HSE06_and_r2SCAN_edges_seconds_on_16_CPUs": 66, "crystals": ["Ga₂O₃ is indexed in C2/m, with a = 12.210 Å, b = 3.032 Å, c = 5.794 Å, β = 103.8°, as DFT relaxed it."], "structure_relaxed_by_PET_MAD": {"cell_angstrom": [[-1.368, 5.63, 0.0], [-23.037, -5.63, 0.0], [0.0, 0.0, 27.373]], "elements": ["Ga", "Ga", "Ga", "Ga", "Ga", "Ga", "Ga", "Ga", "O", "O", "O", "O", "O", "O", "O", "O", "O", "O", "O", "O", "Ga", "Ga", "Ga", "Ga", "Ga", "Ga", "Ga", "Ga", "O", "O", "O", "O", "O", "O", "O", "O", "O", "O", "O", "O", "Ga", "Ga", "Ga", "Ga", "Ga", "Ga", "Ga", "Ga", "O", "O", "O", "O", "O", "O", "O", "O", "O", "O", "O", "O", "Ga", "Ga", "Ga", "Ga", "Ga", "Ga", "Ga", "Ga", "O", "O", "O", "O", "O", "O", "O", "O", "O", "O", "O", "O", "Ga", "Ga", "Ga", "Ga", "Ga", "Ga", "Ga", "Ga", "O", "O", "O", "O", "O", "O", "O", "O", "O", "O", "O", "O", "Ga", "Ga", "Ga", "Ga", "Ga", "Ga", "Ga", "Ga", "O", "O", "O", "O", "O", "O", "O", "O", "O", "O", "O", "O", "Re", "Re", "Re", "Re", "Re", "Re", "Re", "Re", "Re", "Re", "Re", "Re", "Re", "Re", "Re", "Re", "Re", "Re", "Re", "Re", "Re", "Re", "Re", "Re", "Re", "Re", "Re", "Re", "Re", "Re", "Re", "Re", "Re", "Re", "Re", "Re", "Re", "Re", "Re", "Re", "Re", "Re", "Re", "Re", "Re", "Re", "Re", "Re", "Re", "Re", "Re", "Re", "Re", "Re", "Re", "Re", "Re", "Re", "Re", "Re", "Re", "Re", "Re", "Re", "Re", "Re", "Re", "Re", "Re", "Re", "Re", "Re", "Re", "Re", "Re", "Re", "Re", "Re", "Re", "Re"], "positions_angstrom": [[-5.7, 4.509, 5.843], [-16.534, -1.121, 5.843], [-7.867, 1.117, 5.842], [-18.702, -4.513, 5.842], [-2.08, 0.945, 5.85], [-14.282, 0.945, 5.85], [-10.122, -0.947, 5.85], [-22.324, -0.947, 5.85], [-4.823, 3.044, 5.566], [-15.657, -2.587, 5.566], [-8.747, 2.581, 5.566], [-19.581, -3.049, 5.566], [-24.006, -1.414, 5.524], [-11.804, -1.414, 5.524], [-12.6, 1.412, 5.524], [-0.398, 1.412, 5.524], [-8.323, -0.578, 5.501], [-20.525, -0.578, 5.501], [-3.879, 0.574, 5.5], [-16.081, 0.574, 5.5], [-11.604, 1.645, 7.02], [-22.439, -3.985, 7.02], [-1.965, 3.984, 7.02], [-12.8, -1.646, 7.02], [-8.916, 3.665, 7.067], [-19.751, -1.966, 7.067], [-4.653, 1.963, 7.068], [-15.488, -3.667, 7.068], [-10.246, 0.399, 7.186], [-22.448, 0.399, 7.186], [-1.957, -0.401, 7.186], [-14.159, -0.401, 7.186], [-6.508, 1.296, 7.074], [-18.71, 1.296, 7.074], [-5.693, -1.298, 7.073], [-17.896, -1.298, 7.073], [-2.647, 2.23, 7.177], [-14.849, 2.23, 7.177], [-9.554, -2.232, 7.177], [-21.756, -2.232, 7.177], [-4.714, -1.15, 8.649], [-16.916, -1.15, 8.649], [-7.489, 1.15, 8.649], [-19.691, 1.15, 8.649], [-2.152, 0.874, 8.649], [-14.354, 0.874, 8.649], [-10.05, -0.874, 8.649], [-22.253, -0.874, 8.649], [-4.843, 3.133, 8.649], [-15.678, -2.498, 8.649], [-8.727, 2.498, 8.649], [-19.561, -3.133, 8.649], [-1.057, 4.171, 8.649], [-11.892, -1.46, 8.649], [-12.513, 1.46, 8.649], [-23.347, -4.171, 8.649], [-8.061, -0.622, 8.649], [-20.263, -0.622, 8.649], [-4.141, 0.622, 8.649], [-16.343, 0.622, 8.649], [-11.484, 1.761, 10.119], [-22.3, -4.045, 10.156], [-2.08, 3.899, 10.142], [-12.942, -1.579, 10.145], [-8.93, 3.742, 10.1], [-19.71, -1.968, 10.142], [-4.656, 1.891, 10.118], [-15.521, -3.678, 10.107], [-10.217, 0.434, 10.144], [-22.407, 0.245, 10.218], [-1.97, -0.39, 10.171], [-14.219, -0.256, 10.198], [-6.497, 1.309, 10.181], [-18.71, 1.315, 10.227], [-5.693, -1.354, 10.216], [-17.902, -1.313, 10.182], [-2.682, 2.132, 10.205], [-14.882, 2.278, 10.154], [-9.537, -2.127, 10.164], [-21.692, -2.272, 10.211], [-4.739, -1.313, 11.825], [-16.871, -1.009, 11.696], [-7.505, 1.174, 11.728], [-19.641, 1.025, 11.836], [-2.148, 0.69, 11.738], [-14.394, 1.074, 11.628], [-10.122, -0.57, 11.742], [-22.197, -1.032, 11.711], [-4.98, 2.898, 11.733], [-15.735, -2.412, 11.565], [-8.56, 2.661, 11.666], [-19.362, -3.182, 11.696], [-1.024, 4.077, 11.674], [-11.938, -1.156, 11.65], [-12.573, 1.613, 11.622], [-23.331, -4.344, 11.681], [-8.118, -0.568, 11.67], [-20.116, -0.742, 11.732], [-4.189, 0.442, 11.742], [-16.426, 0.786, 11.671], [-11.765, 1.852, 13.234], [-22.308, -4.178, 13.197], [-1.99, 3.766, 13.201], [-12.91, -1.2, 13.21], [-9.238, 3.687, 13.056], [-19.61, -2.045, 13.138], [-4.664, 1.669, 13.146], [-15.326, -3.398, 13.062], [-10.146, 0.928, 13.09], [-22.172, 0.286, 13.114], [-2.101, -0.702, 13.132], [-14.434, -0.061, 13.154], [-6.612, 1.056, 13.318], [-19.118, 1.004, 13.805], [-5.198, -1.546, 13.7], [-17.664, -1.421, 13.289], [-2.654, 2.003, 13.09], [-14.866, 2.658, 13.048], [-9.773, -1.898, 13.137], [-21.621, -2.42, 13.059], [-19.439, -0.552, 15.336], [-20.118, 2.134, 15.325], [-22.114, 0.209, 15.184], [-23.911, -1.731, 15.449], [-22.76, 3.12, 15.233], [-24.68, 1.097, 15.485], [-26.529, -0.775, 15.212], [-28.591, -2.74, 15.335], [-27.254, 1.9, 15.26], [-29.185, -0.19, 15.329], [-31.07, -1.996, 15.226], [-33.033, -4.259, 15.247], [-31.808, 0.804, 15.226], [-33.871, -1.378, 15.319], [-35.877, -3.221, 15.441], [-37.779, -5.323, 15.228], [-36.438, -0.408, 15.417], [-38.411, -2.526, 15.355], [-40.544, -4.302, 15.239], [-41.231, -1.451, 15.214], [-18.995, 0.956, 17.495], [-19.651, 3.765, 17.372], [-21.653, 1.781, 17.36], [-23.578, -0.156, 17.504], [-20.97, -0.998, 17.36], [-24.239, 2.65, 17.505], [-26.277, 0.668, 17.471], [-28.147, -1.282, 17.418], [-25.563, -2.143, 17.387], [-28.85, 1.526, 17.422], [-30.822, -0.455, 17.365], [-32.759, -2.489, 17.377], [-30.136, -3.313, 17.368], [-33.45, 0.324, 17.399], [-35.392, -1.635, 17.468], [-37.428, -3.649, 17.474], [-34.699, -4.418, 17.448], [-38.102, -0.786, 17.373], [-40.075, -2.741, 17.359], [-39.381, -5.562, 17.332], [-19.372, -0.654, 19.648], [-20.056, 2.161, 19.648], [-22.018, 0.19, 19.648], [-23.98, -1.78, 19.648], [-22.702, 3.005, 19.648], [-24.664, 1.035, 19.648], [-26.625, -0.936, 19.648], [-28.587, -2.907, 19.648], [-27.309, 1.879, 19.648], [-29.271, -0.091, 19.648], [-31.232, -2.062, 19.648], [-33.194, -4.033, 19.648], [-31.916, 0.753, 19.648], [-33.878, -1.218, 19.648], [-35.84, -3.188, 19.648], [-37.802, -5.159, 19.648], [-36.524, -0.373, 19.648], [-38.485, -2.344, 19.648], [-40.447, -4.314, 19.648], [-41.131, -1.499, 19.648], [-18.946, 0.941, 21.873], [-19.63, 3.756, 21.873], [-21.592, 1.785, 21.873], [-23.554, -0.185, 21.873], [-20.908, -1.03, 21.873], [-24.238, 2.63, 21.873], [-26.199, 0.659, 21.873], [-28.161, -1.311, 21.873], [-25.515, -2.156, 21.873], [-28.845, 1.504, 21.873], [-30.807, -0.467, 21.873], [-32.768, -2.437, 21.873], [-30.123, -3.282, 21.873], [-33.452, 0.378, 21.873], [-35.414, -1.593, 21.873], [-37.376, -3.564, 21.873], [-34.73, -4.408, 21.873], [-38.06, -0.748, 21.873], [-40.021, -2.719, 21.873], [-39.337, -5.534, 21.873]]}, "structure_relaxed_by_DFT": {"cell_angstrom": [[-1.368, 5.63, 0.0], [-23.037, -5.63, 0.0], [0.0, 0.0, 27.373]], "elements": ["Ga", "Ga", "Ga", "Ga", "Ga", "Ga", "Ga", "Ga", "O", "O", "O", "O", "O", "O", "O", "O", "O", "O", "O", "O", "Ga", "Ga", "Ga", "Ga", "Ga", "Ga", "Ga", "Ga", "O", "O", "O", "O", "O", "O", "O", "O", "O", "O", "O", "O", "Ga", "Ga", "Ga", "Ga", "Ga", "Ga", "Ga", "Ga", "O", "O", "O", "O", "O", "O", "O", "O", "O", "O", "O", "O", "Ga", "Ga", "Ga", "Ga", "Ga", "Ga", "Ga", "Ga", "O", "O", "O", "O", "O", "O", "O", "O", "O", "O", "O", "O", "Ga", "Ga", "Ga", "Ga", "Ga", "Ga", "Ga", "Ga", "O", "O", "O", "O", "O", "O", "O", "O", "O", "O", "O", "O", "Ga", "Ga", "Ga", "Ga", "Ga", "Ga", "Ga", "Ga", "O", "O", "O", "O", "O", "O", "O", "O", "O", "O", "O", "O", "Re", "Re", "Re", "Re", "Re", "Re", "Re", "Re", "Re", "Re", "Re", "Re", "Re", "Re", "Re", "Re", "Re", "Re", "Re", "Re", "Re", "Re", "Re", "Re", "Re", "Re", "Re", "Re", "Re", "Re", "Re", "Re", "Re", "Re", "Re", "Re", "Re", "Re", "Re", "Re", "Re", "Re", "Re", "Re", "Re", "Re", "Re", "Re", "Re", "Re", "Re", "Re", "Re", "Re", "Re", "Re", "Re", "Re", "Re", "Re", "Re", "Re", "Re", "Re", "Re", "Re", "Re", "Re", "Re", "Re", "Re", "Re", "Re", "Re", "Re", "Re", "Re", "Re", "Re", "Re"], "positions_angstrom": [[-5.7, 4.509, 5.843], [-16.534, -1.121, 5.843], [-7.867, 1.117, 5.842], [-18.702, -4.513, 5.842], [-2.08, 0.945, 5.85], [-14.282, 0.945, 5.85], [-10.122, -0.947, 5.85], [-22.324, -0.947, 5.85], [-4.823, 3.044, 5.566], [-15.657, -2.587, 5.566], [-8.747, 2.581, 5.566], [-19.581, -3.049, 5.566], [-24.006, -1.414, 5.524], [-11.804, -1.414, 5.524], [-12.6, 1.412, 5.524], [-0.398, 1.412, 5.524], [-8.323, -0.578, 5.501], [-20.525, -0.578, 5.501], [-3.879, 0.574, 5.5], [-16.081, 0.574, 5.5], [-11.604, 1.645, 7.02], [-22.439, -3.985, 7.02], [-1.965, 3.984, 7.02], [-12.8, -1.646, 7.02], [-8.916, 3.665, 7.067], [-19.751, -1.966, 7.067], [-4.653, 1.963, 7.068], [-15.488, -3.667, 7.068], [-10.246, 0.399, 7.186], [-22.448, 0.399, 7.186], [-1.957, -0.401, 7.186], [-14.159, -0.401, 7.186], [-6.508, 1.296, 7.074], [-18.71, 1.296, 7.074], [-5.693, -1.298, 7.073], [-17.896, -1.298, 7.073], [-2.647, 2.23, 7.177], [-14.849, 2.23, 7.177], [-9.554, -2.232, 7.177], [-21.756, -2.232, 7.177], [-4.714, -1.15, 8.649], [-16.916, -1.15, 8.649], [-7.489, 1.15, 8.649], [-19.691, 1.15, 8.649], [-2.152, 0.874, 8.649], [-14.354, 0.874, 8.649], [-10.05, -0.874, 8.649], [-22.253, -0.874, 8.649], [-4.843, 3.133, 8.649], [-15.678, -2.498, 8.649], [-8.727, 2.498, 8.649], [-19.561, -3.133, 8.649], [-1.057, 4.171, 8.649], [-11.892, -1.46, 8.649], [-12.513, 1.46, 8.649], [-23.347, -4.171, 8.649], [-8.061, -0.622, 8.649], [-20.263, -0.622, 8.649], [-4.141, 0.622, 8.649], [-16.343, 0.622, 8.649], [-11.469, 1.735, 10.123], [-22.31, -4.019, 10.157], [-2.079, 3.909, 10.152], [-12.952, -1.604, 10.137], [-8.928, 3.738, 10.104], [-19.713, -1.955, 10.136], [-4.653, 1.885, 10.128], [-15.523, -3.689, 10.111], [-10.197, 0.415, 10.122], [-22.427, 0.265, 10.19], [-1.962, -0.378, 10.157], [-14.221, -0.277, 10.173], [-6.491, 1.302, 10.166], [-18.717, 1.321, 10.221], [-5.691, -1.364, 10.203], [-17.901, -1.321, 10.166], [-2.674, 2.141, 10.18], [-14.877, 2.251, 10.113], [-9.54, -2.142, 10.134], [-21.708, -2.245, 10.174], [-4.741, -1.294, 11.822], [-16.872, -1.032, 11.694], [-7.515, 1.132, 11.707], [-19.66, 1.051, 11.847], [-2.16, 0.709, 11.73], [-14.375, 1.05, 11.619], [-10.1, -0.648, 11.707], [-22.21, -0.986, 11.695], [-4.968, 2.932, 11.7], [-15.744, -2.438, 11.565], [-8.583, 2.598, 11.613], [-19.382, -3.167, 11.648], [-1.032, 4.104, 11.678], [-11.918, -1.185, 11.596], [-12.555, 1.569, 11.606], [-23.347, -4.326, 11.666], [-8.079, -0.621, 11.641], [-20.124, -0.71, 11.68], [-4.196, 0.468, 11.688], [-16.426, 0.759, 11.644], [-11.711, 1.742, 13.22], [-22.282, -4.128, 13.154], [-2.041, 3.788, 13.187], [-12.878, -1.277, 13.166], [-9.241, 3.601, 13.031], [-19.653, -2.012, 13.08], [-4.658, 1.704, 13.117], [-15.269, -3.455, 13.042], [-10.109, 0.82, 13.043], [-22.162, 0.354, 13.055], [-2.13, -0.677, 13.105], [-14.401, -0.123, 13.109], [-6.599, 1.077, 13.29], [-19.185, 1.037, 13.832], [-5.211, -1.514, 13.679], [-17.727, -1.392, 13.263], [-2.678, 2.03, 13.063], [-14.81, 2.583, 12.929], [-9.757, -2.006, 13.064], [-21.634, -2.37, 12.981], [-19.45, -0.568, 15.333], [-20.201, 2.259, 15.297], [-22.117, 0.233, 15.164], [-23.88, -1.72, 15.422], [-22.751, 3.126, 15.193], [-24.713, 1.086, 15.414], [-26.569, -0.764, 15.218], [-28.652, -2.748, 15.321], [-27.291, 1.937, 15.286], [-29.274, -0.118, 15.342], [-31.118, -1.96, 15.209], [-33.028, -4.262, 15.276], [-31.85, 0.828, 15.157], [-33.895, -1.352, 15.308], [-35.95, -3.136, 15.363], [-37.822, -5.3, 15.185], [-36.516, -0.368, 15.372], [-38.492, -2.461, 15.36], [-40.549, -4.272, 15.234], [-41.248, -1.424, 15.214], [-19.01, 0.978, 17.411], [-19.676, 3.798, 17.371], [-21.673, 1.805, 17.354], [-23.614, -0.118, 17.435], [-21.004, -0.981, 17.354], [-24.27, 2.645, 17.438], [-26.311, 0.694, 17.427], [-28.203, -1.272, 17.383], [-25.594, -2.112, 17.36], [-28.888, 1.55, 17.387], [-30.879, -0.419, 17.354], [-32.791, -2.439, 17.335], [-30.179, -3.285, 17.348], [-33.51, 0.353, 17.404], [-35.448, -1.6, 17.41], [-37.455, -3.598, 17.397], [-34.76, -4.384, 17.392], [-38.137, -0.746, 17.364], [-40.118, -2.706, 17.354], [-39.409, -5.532, 17.332], [-19.354, -0.616, 19.62], [-20.038, 2.199, 19.62], [-21.999, 0.228, 19.62], [-23.961, -1.742, 19.62], [-22.683, 3.043, 19.62], [-24.645, 1.073, 19.62], [-26.606, -0.898, 19.62], [-28.568, -2.868, 19.62], [-27.29, 1.917, 19.62], [-29.252, -0.053, 19.62], [-31.214, -2.024, 19.62], [-33.176, -3.995, 19.62], [-31.898, 0.791, 19.62], [-33.859, -1.179, 19.62], [-35.821, -3.15, 19.62], [-37.783, -5.121, 19.62], [-36.505, -0.335, 19.62], [-38.467, -2.305, 19.62], [-40.428, -4.276, 19.62], [-41.112, -1.461, 19.62], [-18.928, 0.979, 21.845], [-19.612, 3.794, 21.845], [-21.573, 1.824, 21.845], [-23.535, -0.147, 21.845], [-20.889, -0.992, 21.845], [-24.219, 2.668, 21.845], [-26.181, 0.697, 21.845], [-28.142, -1.273, 21.845], [-25.497, -2.118, 21.845], [-28.826, 1.542, 21.845], [-30.788, -0.429, 21.845], [-32.75, -2.399, 21.845], [-30.104, -3.244, 21.845], [-33.434, 0.416, 21.845], [-35.395, -1.555, 21.845], [-37.357, -3.525, 21.845], [-34.711, -4.37, 21.845], [-38.041, -0.71, 21.845], [-40.003, -2.681, 21.845], [-39.319, -5.496, 21.845]]}, "notes_on_the_results": {"warnings": ["The ceramic's top, from which the height is taken, is at its highest O, and 0.54 Å above the bare face's. Of the atoms in its outer 1 Å, 2 of 12 O have risen by 0.40 to 0.55 Å, 8 of 8 Ga have risen by 0.10 to 0.27 Å and 8 of 12 O have sunk by 0.15 to 0.36 Å. The rest have kept their heights within 0.1 Å."]}, "run_times": ["search of a film's placings with PET-MAD (200 atoms): 173 s on 16 vCPUs (Intel Xeon).", "r²SCAN+rVV10 relaxation of a slab, 6 runs (80 to 200 atoms): 69 to 2,066 s each on 16 vCPUs (AMD EPYC, Intel Xeon).", "r²SCAN+rVV10 levels of a slab (200 atoms): 126 s on 16 vCPUs (AMD EPYC)."]}